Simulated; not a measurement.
{"material": "amorphous SiO₂/largely crystalline HfO₂ with an oxide layer of 75% Sc and 25% Bi", "family": "dipole layers between amorphous silica and largely crystalline hafnia", "design": {"dopant": "Bi", "codopant": "Sc", "share": 75}, "added_cations_1e14_per_cm2": {"Bi": 1.81, "Sc": 5.44}, "method": "Learned potentials made this structure. NEP89 quenched the two films, and PET-MAD relaxed them, and then, with every mass set to 25 u, melted the middle of the stack at 5000 K, held it at 3200 K for 4.5 ps, cooled it to 1400 K in 9 ps and then to 100 K, and relaxed it. r²SCAN at 500 eV (PAW, Γ point, dipole correction) then relaxed it for up to 12 steps, towards 0.12 eV/Å. Atoms tagged 0 stayed where the potentials put them, and those tagged 2 moved as one body. The undoped stacks' and crystalline oxides' values were calculated beforehand in the DFT code, with the same PAW files. A threshold shift is the vacuum step of a blank, which is the same stack with a layer of HfO₂, less this stack's.", "check_against_measurements": "This method missed its check: for six elements, differences between mean shifts were 0.32 V off, where 0.25 was allowed and predicting no change gives 0.44. That supports a large change's direction, and not its size. The other quantities are unchecked. No measured shift was compared for Bi. Measured with Sc alone, in other stacks: −0.05 V for a whole film of its oxide, with fixed charge taken out (Adachi et al., ECS Transactions 11(4), 157, 2007).", "limits": "There is no silicon channel, gate metal or fixed charge, and the layer was put at the interface by hand. The potentials have no explicit long-range electrostatics. PET-MAD's energies favour large dipoles more than r²SCAN's do, so it probably exaggerates differences between layers. The slab's free faces can set its gap. The melt's height is fixed by an assumed volume for each oxide, which the added thickness mostly repeats.", "note": "This is one small glass. Its step scatters from glass to glass by 0.6 to 1.2 V, depending on the layer, so only the mean of many is a prediction. A state's shares are as the DFT code divides it among the atoms, and another division would give other shares.", "zero_of_the_shifts": "The blank only adds HfO₂ to HfO₂, which should shift nothing, yet its vacuum step lies 0.26 ± 0.05 V from that of the stack with no layer, for an unknown cause. So the zero of these shifts is unsure by about that much, and those from the blank were mostly more negative than the measured ones.", "threshold_shift_of_all_cells_V": {"mean": -0.292, "standard_error": 0.066, "cells": 126, "mean_from_the_stack_with_no_layer": -0.022}, "r2SCAN": {"vacuum_step_hafnia_less_silica_eV": 0.039, "slab_gap_eV": 3.661, "highest_filled_state_shares": {"Si": 0.0, "O": 0.95, "Hf": 0.05, "Sc": 0.0, "Bi": 0.0}, "lowest_empty_state_shares": {"Si": 0.01, "O": 0.42, "Hf": 0.07, "Sc": 0.04, "Bi": 0.46}, "threshold_shift_V": -0.435, "largest_force_left_eV_per_angstrom": 0.084, "dopants": {"Bi": {"effective_coordination_number": 3.14, "oxygen_bond_angstrom": 2.164, "share_of_its_oxygens_on_Si": 0.17, "share_of_its_oxygens_on_Hf": 0.83}, "Sc": {"effective_coordination_number": 4.95, "oxygen_bond_angstrom": 2.089, "share_of_its_oxygens_on_Si": 0.35, "share_of_its_oxygens_on_Hf": 0.77}}, "Si_O_Si_bridges": 40, "oxygens_on_one_Si": 16, "O_O_bonds": 0}, "structure_from_the_learned_potentials": {"cell_angstrom": [10.5, 10.5, 30.0], "elements": "Si O O Si Si Si Si O O Si Si O Si O O O O O O Si O O Si O O O O Si O Si O Si O O O O O O Si O O O Si O Si O Si Si O Si O Si Si O O Si O O O O O O O Si O Si O O O O O O O O O O Hf O O O O O O Hf Hf O Hf Hf Hf Hf O Hf O O Hf Hf Hf O O O O O O Hf Hf O O O O O O O Hf O O Hf O O O O O Hf O Hf O O O O O O O Hf O Hf O Hf Hf O O O Hf O Hf Hf Sc Sc Sc O O Sc O O O Bi Bi O O O O O O O Sc Sc", "tags": "11100111110010101000110110011010100010101011100001110010100110110111010111121121121111111211121121112122112111212211122121112212122112112111221111111111111111111111", "positions_angstrom": [[8.945, 0.738, 13.115], [4.476, 4.587, 10.752], [3.572, 8.179, 12.06], [3.596, 3.694, 6.669], [5.059, 10.08, 8.489], [5.795, 3.578, 14.663], [8.904, 6.89, 19.33], [9.81, 10.204, 12.201], [6.442, 9.982, 16.034], [4.074, 7.465, 13.519], [6.963, 6.134, 8.256], [6.933, 4.547, 8.547], [0.5, 10.025, 11.075], [4.485, 0.013, 5.278], [5.712, 3.81, 13.038], [4.47, 0.942, 7.793], [2.852, 7.514, 14.541], [0.477, 1.61, 7.936], [4.698, 9.013, 7.341], [1.615, 8.083, 7.128], [4.116, 5.892, 13.089], [10.194, 5.748, 9.415], [4.222, 6.594, 6.622], [10.209, 3.487, 11.055], [7.703, 3.893, 10.785], [10.227, 4.294, 7.278], [6.672, 10.283, 8.655], [4.57, 9.289, 11.325], [6.937, 4.57, 15.297], [5.058, 1.201, 6.275], [9.089, 4.277, 13.203], [3.952, 9.093, 5.877], [10.191, 0.079, 9.789], [4.401, 7.62, 5.341], [2.312, 8.982, 5.919], [0.42, 6.954, 7.055], [0.569, 5.946, 13.916], [8.428, 6.353, 7.554], [4.306, 3.281, 9.774], [5.656, 6.439, 7.364], [0.923, 8.498, 10.903], [4.059, 3.789, 8.216], [3.093, 1.305, 11.952], [3.378, 2.241, 10.638], [7.142, 3.237, 9.416], [4.502, 2.638, 5.825], [7.608, 0.792, 7.756], [0.862, 3.185, 7.753], [8.03, 2.126, 8.628], [6.999, 7.376, 11.143], [7.801, 10.185, 13.621], [0.568, 4.661, 10.26], [9.959, 5.845, 7.794], [2.048, 3.235, 6.653], [8.42, 7.571, 11.821], [10.395, 0.1, 8.19], [6.94, 7.095, 9.555], [1.39, 3.783, 9.18], [3.802, 5.15, 6.02], [4.23, 9.647, 9.802], [2.956, 2.061, 13.361], [8.996, 0.065, 7.327], [8.343, 1.91, 12.206], [5.157, 5.046, 12.149], [0.916, 9.347, 7.929], [8.778, 3.436, 11.871], [5.74, 2.515, 9.743], [4.406, 0.196, 12.173], [6.688, 1.162, 6.44], [1.425, 5.403, 11.385], [2.917, 7.122, 7.537], [6.074, 8.732, 11.404], [3.95, 2.587, 20.313], [6.209, 3.475, 17.784], [3.933, 10.264, 20.721], [6.769, 0.311, 24.722], [0.949, 7.561, 15.374], [7.023, 10.373, 18.361], [8.699, 6.088, 23.081], [10.372, 3.6, 15.473], [4.176, 1.747, 17.51], [9.963, 4.047, 22.34], [4.208, 5.099, 20.164], [5.371, 6.719, 20.051], [6.932, 5.253, 17.265], [9.081, 7.551, 20.879], [3.395, 1.902, 15.493], [2.837, 8.69, 19.609], [0.192, 2.449, 21.289], [5.297, 5.888, 23.591], [9.196, 8.07, 18.273], [5.593, 2.362, 21.734], [1.662, 1.676, 16.356], [3.61, 9.479, 23.549], [5.871, 10.135, 20.006], [10.38, 5.95, 21.79], [7.636, 7.666, 22.375], [1.54, 1.04, 20.541], [0.901, 8.669, 20.089], [9.359, 10.302, 19.952], [6.681, 4.889, 24.565], [1.364, 3.751, 20.07], [0.401, 7.588, 22.845], [5.529, 9.93, 23.531], [2.193, 1.784, 18.68], [1.18, 8.646, 16.928], [7.443, 2.754, 22.632], [6.235, 6.134, 21.812], [8.85, 5.282, 17.25], [3.675, 7.63, 21.202], [2.021, 2.551, 22.466], [4.855, 8.515, 18.842], [2.773, 0.622, 22.294], [6.095, 7.958, 23.701], [0.774, 5.913, 16.554], [0.233, 9.713, 18.313], [2.526, 6.877, 18.699], [6.414, 0.343, 21.914], [4.655, 4.174, 22.568], [3.97, 0.091, 15.059], [3.543, 6.619, 24.093], [2.929, 4.104, 21.485], [6.524, 8.442, 20.808], [8.453, 1.401, 19.105], [8.578, 9.345, 22.993], [9.922, 0.879, 22.436], [2.529, 3.809, 17.877], [8.934, 2.475, 24.671], [7.384, 6.27, 19.243], [1.87, 5.714, 22.059], [4.49, 1.365, 23.118], [10.089, 1.721, 16.236], [5.343, 8.288, 14.04], [8.211, 1.003, 23.552], [8.282, 2.034, 17.168], [10.214, 9.442, 21.687], [8.335, 4.13, 23.766], [9.104, 2.819, 20.193], [10.178, 5.853, 19.613], [6.482, 1.706, 19.932], [2.493, 7.746, 22.849], [1.488, 9.678, 22.597], [1.339, 5.376, 18.355], [5.739, 10.32, 14.286], [1.47, 7.238, 12.262], [8.062, 8.843, 16.71], [6.26, 1.454, 17.083], [6.05, 1.934, 14.93], [9.53, 10.219, 16.7], [4.427, 3.843, 18.541], [9.867, 1.274, 14.286], [0.144, 1.417, 18.312], [2.318, 10.273, 18.43], [4.712, 7.75, 16.804], [0.793, 3.919, 13.503], [0.561, 8.469, 13.575], [6.723, 7.275, 16.583], [1.782, 0.436, 11.536], [4.33, 3.743, 15.341], [5.041, 5.914, 17.984], [6.303, 6.125, 11.878], [9.211, 7.586, 15.249], [9.382, 5.327, 15.397], [9.105, 8.458, 13.392]]}, "structure_after_r2SCAN": {"cell_angstrom": [10.5, 10.5, 30.0], "elements": "Si O O Si Si Si Si O O Si Si O Si O O O O O O Si O O Si O O O O Si O Si O Si O O O O O O Si O O O Si O Si O Si Si O Si O Si Si O O Si O O O O O O O Si O Si O O O O O O O O O O Hf O O O O O O Hf Hf O Hf Hf Hf Hf O Hf O O Hf Hf Hf O O O O O O Hf Hf O O O O O O O Hf O O Hf O O O O O Hf O Hf O O O O O O O Hf O Hf O Hf Hf O O O Hf O Hf Hf Sc Sc Sc O O Sc O O O Bi Bi O O O O O O O Sc Sc", "tags": "11100111110010101000110110011010100010101011100001110010100110110111010111121121121111111211121121112122112111212211122121112212122112112111221111111111111111111111", "positions_angstrom": [[8.934, 0.73, 13.108], [4.475, 4.586, 10.745], [3.566, 8.186, 12.045], [3.596, 3.694, 6.669], [5.059, 10.08, 8.489], [5.774, 3.588, 14.661], [8.895, 6.903, 19.346], [9.81, 10.199, 12.204], [6.41, 9.983, 16.03], [4.056, 7.471, 13.506], [6.963, 6.134, 8.256], [6.933, 4.547, 8.547], [0.498, 10.016, 11.08], [4.485, 0.013, 5.278], [5.713, 3.82, 13.033], [4.47, 0.942, 7.793], [2.808, 7.5, 14.498], [0.477, 1.61, 7.936], [4.698, 9.013, 7.341], [1.615, 8.083, 7.128], [4.118, 5.902, 13.073], [10.192, 5.744, 9.411], [4.222, 6.594, 6.622], [10.19, 3.486, 11.03], [7.681, 3.882, 10.788], [10.227, 4.294, 7.278], [6.672, 10.283, 8.655], [4.565, 9.29, 11.32], [6.901, 4.589, 15.304], [5.058, 1.201, 6.275], [9.073, 4.259, 13.193], [3.952, 9.093, 5.877], [10.194, 0.073, 9.787], [4.401, 7.62, 5.341], [2.312, 8.982, 5.919], [0.42, 6.954, 7.055], [0.511, 5.95, 13.916], [8.428, 6.353, 7.554], [4.301, 3.277, 9.777], [5.656, 6.439, 7.364], [0.919, 8.488, 10.913], [4.059, 3.789, 8.216], [3.085, 1.299, 11.95], [3.373, 2.233, 10.63], [7.134, 3.234, 9.415], [4.502, 2.638, 5.825], [7.608, 0.792, 7.756], [0.862, 3.185, 7.753], [8.03, 2.126, 8.628], [6.998, 7.382, 11.132], [7.785, 10.183, 13.617], [0.563, 4.658, 10.261], [9.959, 5.845, 7.794], [2.048, 3.235, 6.653], [8.418, 7.587, 11.807], [10.395, 0.1, 8.19], [6.932, 7.103, 9.543], [1.39, 3.783, 9.18], [3.802, 5.15, 6.02], [4.225, 9.642, 9.794], [2.945, 2.061, 13.353], [8.996, 0.065, 7.327], [8.346, 1.893, 12.178], [5.159, 5.052, 12.14], [0.916, 9.347, 7.929], [8.771, 3.424, 11.858], [5.733, 2.508, 9.731], [4.401, 0.198, 12.166], [6.688, 1.162, 6.44], [1.412, 5.396, 11.39], [2.917, 7.122, 7.537], [6.069, 8.734, 11.391], [3.928, 2.588, 20.325], [6.195, 3.487, 17.802], [3.923, 10.267, 20.733], [6.757, 0.322, 24.737], [0.924, 7.579, 15.395], [6.991, 10.396, 18.36], [8.687, 6.099, 23.097], [10.336, 3.611, 15.473], [4.166, 1.763, 17.505], [9.951, 4.058, 22.356], [4.195, 5.104, 20.181], [5.361, 6.723, 20.077], [6.923, 5.259, 17.276], [9.06, 7.56, 20.891], [3.369, 1.907, 15.508], [2.818, 8.698, 19.618], [0.168, 2.467, 21.318], [5.284, 5.899, 23.606], [9.172, 8.087, 18.292], [5.58, 2.385, 21.757], [1.63, 1.679, 16.337], [3.597, 9.49, 23.565], [5.862, 10.146, 20.029], [10.363, 5.965, 21.818], [7.623, 7.677, 22.391], [1.514, 1.045, 20.559], [0.884, 8.676, 20.089], [9.34, 10.323, 19.972], [6.669, 4.9, 24.581], [1.352, 3.761, 20.082], [0.389, 7.6, 22.861], [5.517, 9.941, 23.546], [2.184, 1.793, 18.72], [1.167, 8.673, 16.931], [7.431, 2.765, 22.647], [6.219, 6.144, 21.821], [8.84, 5.306, 17.244], [3.652, 7.642, 21.206], [2.009, 2.562, 22.482], [4.839, 8.523, 18.851], [2.761, 0.634, 22.309], [6.082, 7.969, 23.717], [0.765, 5.926, 16.555], [0.218, 9.731, 18.323], [2.515, 6.88, 18.685], [6.402, 0.354, 21.93], [4.643, 4.186, 22.584], [3.959, 0.111, 15.054], [3.53, 6.63, 24.109], [2.911, 4.12, 21.503], [6.503, 8.454, 20.828], [8.442, 1.416, 19.114], [8.565, 9.356, 23.008], [9.909, 0.89, 22.452], [2.509, 3.82, 17.882], [8.921, 2.486, 24.686], [7.378, 6.278, 19.25], [1.857, 5.725, 22.074], [4.477, 1.376, 23.133], [10.065, 1.729, 16.241], [5.318, 8.302, 14.028], [8.199, 1.015, 23.567], [8.263, 2.053, 17.171], [10.205, 9.46, 21.708], [8.323, 4.142, 23.782], [9.1, 2.83, 20.191], [10.17, 5.873, 19.622], [6.489, 1.719, 19.96], [2.48, 7.758, 22.864], [1.475, 9.689, 22.613], [1.318, 5.379, 18.364], [5.722, 10.331, 14.288], [1.458, 7.231, 12.285], [8.024, 8.856, 16.736], [6.251, 1.466, 17.086], [6.048, 1.952, 14.925], [9.494, 10.231, 16.717], [4.408, 3.847, 18.556], [9.84, 1.274, 14.288], [0.137, 1.422, 18.31], [2.305, 10.287, 18.456], [4.676, 7.733, 16.833], [0.765, 3.923, 13.524], [0.539, 8.469, 13.578], [6.695, 7.28, 16.594], [1.776, 0.432, 11.53], [4.305, 3.752, 15.329], [5.028, 5.911, 17.993], [6.309, 6.124, 11.858], [9.196, 7.609, 15.27], [9.349, 5.346, 15.388], [9.085, 8.46, 13.404]]}, "run_times": ["melt and quench of 2 cells with the learned potential PET-MAD, 64 runs (164 atoms): 3,296 to 5,388 s each on 4 vCPUs (AMD EPYC).", "r²SCAN relaxation, 126 runs (164 atoms): 92 to 1,962 s each on 16 vCPUs (AMD EPYC, Intel Xeon).", "HSE06 single point, 4 runs (164 atoms): 405 to 858 s each on 16 vCPUs (AMD EPYC, Intel Xeon)."]}